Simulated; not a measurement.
{"formula": "AuGaS2", "space_group": "R-3m", "property": "orbital make-up of the electronic states", "method": {"name": "r²SCAN, with Löwdin's projections of the states", "program": "our DFT code", "known_error": "In our tests on 61 crystals, our DFT code and VASP agreed within 0.05 eV on a centre and 1 point on a share nine times in ten, but another choice of orbitals often changes a share by 10 to 60% of itself, and typically moves a centre by 0.1 eV, or by 0.3 for an early metal's d and 0.7 for a metal's p."}, "notes": ["Our DFT code projects the states on free atoms' orbitals, made orthogonal by Löwdin's method, and our own script averages over energy, so counts and shares are approximate.", "A shell's centre is the mean energy of the middle 80% of its filled states, over all its element's atoms, and its marks are the means around their 10% and 90% points. Its count includes its share of the bonds, so a formally empty shell has one too.", "Energies are from the valence-band top, and states are counted down to −12 eV, or −17 for Ga 4s, Ga 4p and S 3p. A shell may have gaps between its marks, so its centre is a mean and needn't be a level. Weight in a distant band can pull a mark far out, and the centre too.", "The shares of the highest filled and the lowest empty state are means over any states that are degenerate with them. Those within 0.3 eV can differ, since a flatter band nearby can outweigh that state.", "The rest of the states lies in shells that aren't named, such as most elements' outer s, or in no orbital, as between the atoms. Most metals' empty p shells aren't projected on, so their neighbours' counts and shares take in part of that weight.", "These states are calculated without spin–orbit coupling, which would split Au 5d."], "caution": "The crystal's structure or ground state is in some doubt; see the notes after the results.", "structure": {"cell": {"a": 3.605, "c": 21.499}, "sites": [["Au", "3a", 0, 0, 0], ["Ga", "3b", 0, 0, 0.5], ["S", "6c", 0, 0, 0.1065]], "relaxed_in": "r²SCAN", "starting_structure": "a calculated one from the Alexandria database"}, "values": {"filled_shells": {"Au 5d": {"electrons_per_atom": 9.6, "centre_eV": -2.92, "lower_mark_eV": -4.7, "upper_mark_eV": -1.4}, "Ga 4s": {"electrons_per_atom": 1.0, "centre_eV": -7.32, "lower_mark_eV": -14.2, "upper_mark_eV": -3.2}, "Ga 4p": {"electrons_per_atom": 1.7, "centre_eV": null, "lower_mark_eV": null, "upper_mark_eV": -1.8}, "S 3p": {"electrons_per_atom": 4.6, "centre_eV": -3.23, "lower_mark_eV": -6.7, "upper_mark_eV": -0.8}}, "shares_within_0.3_eV_of_the_valence_band_top_percent": {"S 3p": 78, "Au 5d": 18, "Ga 4p": 2, "the rest": 2}, "shares_within_0.3_eV_of_the_conduction_band_bottom_percent": {"Ga 4s": 36, "S 3p": 30, "Au 5d": 1, "Ga 4p": 1, "the rest": 32}, "shares_of_the_highest_filled_state_percent": {"S 3p": 80, "Au 5d": 18, "Ga 4p": 1, "the rest": 2}, "shares_of_the_lowest_empty_state_percent": {"Ga 4s": 38, "S 3p": 30, "the rest": 32}}, "ground_state": {"method": "r²SCAN", "program": "our DFT code", "energy_above_hull_meV_per_atom": 55, "magnetic_order": "none"}, "notes_on_the_results": {"notes": ["Part of Ga 4p lies far down, among the s bands, which pull its lower mark down to −13.9 eV, and can pull its centre too, which comes out at −6.77 eV, so neither is given as a value.", "The remaining notes are on the crystal's structure and ground state.", "Another structure of this formula, one built by analogy with a form of AgGaS₂, in space group Cc, lies 21 meV per atom below the crystal.", "At its size, the gap in r²SCAN is typically 20 to 40% too narrow, by our tests, and can be under half the real one."]}, "run_times": {"this_property": ["Our DFT code, r²SCAN single point with density of states (4 atoms, 8×8×8 k-mesh, 18×18×18 k-mesh for the density of states): 24 s on 4 vCPUs (AMD EPYC)."]}}